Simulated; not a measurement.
{"formula": "Ca3Al", "space_group": "Cmcm", "property": "plasma frequency and Fermi velocity", "method": {"name": "r²SCAN", "program": "The DFT code and BoltzTraP2 26.3.1", "known_error": "In our tests on 28 metals, its plasma frequencies missed the measured ones by 13% in the median and were mostly too high, most of all in the magnets Fe and FeSn, at 1.7 and 2.6 times the measured."}, "notes": ["BoltzTraP2 interpolated the bands from 2392 irreducible k-points. The sums over the Fermi surface are at 300 K, without spin–orbit coupling. The plasma frequency is Drude's, unscreened. All electrons are taken to have one mean free path λ, which isn't calculated. Correlations that make electrons heavier are left out.", "These are the figures of the magnetic order that is given, and can change much with that order."], "caution": "The crystal's structure or ground state is in some doubt; see the notes after the results.", "values": {"plasma_frequency_eV": 3.12, "rms_fermi_velocity_1e5_m_per_s": 5.11, "resistivity_times_mean_free_path_1e-16_ohm_m2": 28.0, "lowest_plasma_frequency_eV": 1.94, "highest_plasma_frequency_eV": 4.02, "resistivity_times_mean_free_path_along_best_axis_1e-16_ohm_m2": 19.0, "resistivity_times_mean_free_path_along_worst_axis_1e-16_ohm_m2": 63.3, "spin_polarisation_of_current_percent": -32}, "structure": {"cell": {"a": 4.084, "b": 13.524, "c": 10.118}, "sites": [["Ca", "4c", 0, 0.0611, 0.25], ["Ca", "8f", 0, 0.3567, 0.0583], ["Al", "4c", 0, 0.7417, 0.25]], "relaxed_in": "r²SCAN", "starting_structure": "a calculated one from the Alexandria database"}, "ground_state": {"method": "r²SCAN", "program": "dft", "energy_above_hull_meV_per_atom": 45, "magnetic_order": "ferromagnetic", "kind_of_order_is_decided_in_this_method": false}, "notes_on_the_results": {"notes": ["The plasma frequency is 4.02 eV along a, 3.05 along b and 1.94 along c, with a root mean square of 3.12.", "The resistivity times λ is 19.0 × 10⁻¹⁶ Ω m² along a, 26.0 along b and 63.3 along c, with a harmonic mean of 28.0.", "The mean plasma frequency is 1.82 eV for the majority spin and 2.53 eV for the minority spin, which add in squares. In these sums the two spins have 0.16 and 0.34 states per eV and atom, with root-mean-square velocities of 5.23 and 5.05 × 10⁵ m/s. With one relaxation time, the current's spin polarisation is 32%, in favour of the minority spin.", "The remaining notes are on the crystal's structure and ground state.", "Another structure of this formula, one from Alexandria in space group Pnma, lies 12 meV per atom below the crystal.", "DFT often gives a metal weak moments that the real one lacks, so this one's may not be real."]}, "run_times": {"this_property": ["r²SCAN single point with band energies, 10 runs (8 atoms, 320 k-points, spin-polarised): from 25 s (bands at 320 k-points) to 1.7 min (bands at 918 k-points) on 16 vCPUs, summing to 9.4 min.", "BoltzTraP2, band interpolation and Boltzmann transport, 5 runs (8 atoms, 12 bands): from 5 s (344 irreducible k-points) to 43 s (2,392 irreducible k-points) on 4 vCPUs (AMD EPYC), summing to 68 s.", "Together these used 2.6 vCPU-hours."]}}